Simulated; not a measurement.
{"formula": "Sb2Te", "space_group": "P-3m1", "property": "lattice thermal conductivity", "of": {"temperature_K": 300}, "method": {"name": "the phonons' Boltzmann equation with three-phonon, four-phonon and isotope scattering but none by electrons, and wave-like tunnelling between branches, on forces from r²SCAN+rVV10", "program": "The DFT code, phono3py 4.13 and FourPhonon 1.3, with our own scripts for the force constants and the isotopes' scattering", "known_error": "In our test of r²SCAN+rVV10 near 300 K on 14 crystals of layers or chains, and none of molecules, it was typically a factor of 1.4 from the measured value, and mostly too high. None of those was a metal or a magnet, or held hydrogen. Our tests used an earlier version of our scripts."}, "notes": ["The conductivity is a mean over directions, for the perfect lattice as it is at 0 K, whether or not that survives to this temperature.", "The force constants were fitted to the forces in 100 randomly displaced supercells, without the long-range forces of Born charges, which need a gap.", "Across weak bonds the value is the least sure: in three layered crystals, other random supercells moved it by 11 to 24%, and the ratio of the best direction to the worst by up to 37%.", "The strongest bonds set the cubic forces' share, which says little of a loosely held atom.", "The carriers' medians are weighted by the heat that each mode carries, and that of the free path needn't be the product of the other two. These medians follow whichever modes still carry the heat, so more scattering can raise them.", "The carriers' speed along a direction is only its part that way, and the figures that name no direction are of the mean.", "Branches are counted from the lowest at each wavevector.", "The phonons' mesh has 867 wavevectors, and a listed mode's share of the heat is that of all its equivalent wavevectors together. The modes nearest Γ also stand for the longer waves that the mesh misses, so their shares, and those of the lowest frequencies, depend on the mesh. The four-phonon rates are sampled at random, so the lifetime and share of a mode that is scattered mostly that way can be far off.", "Tunnelling between branches is in the conductivity, and is left out of the shares of the heat and of the medians. Tunnelling isn't calculated again for any figure in grains, with one isotope or without four-phonon scattering.", "The grains' walls are taken to scatter every phonon.", "The heat capacity and the diffusivity too are the vibrations' alone.", "The supercells' electrons are smeared by 0.2 eV, which weakens any anomaly that comes from the Fermi surface.", "Wavevectors q are in the reciprocal axes of the conventional cell.", "The values leave out spin–orbit coupling."], "caution": "Some of these results are doubtful; see the notes after them.", "values": {"conductivity_W_per_m_K": 1.9, "conductivity_by_axis_W_per_m_K": {"a": 2.5, "b": 2.5, "c": 0.73}, "isotopically_pure_conductivity_W_per_m_K": 1.9, "conductivity_in_100_nm_grains_W_per_m_K": 1.6, "lattice_thermal_diffusivity_mm2_per_s": 1.5, "isochoric_heat_capacity_MJ_per_m3_K": 1.28, "heat_carriers": {"median_free_path_nm": 12, "median_speed_km_per_s": 1.2, "median_lifetime_ps": 9.0, "percent_of_heat_capacity_that_carries_half_the_heat": 6.4}, "heat_carriers_along_the_best_direction": {"median_speed_km_per_s": 1.0, "median_lifetime_ps": 8.8, "percent_of_heat_capacity_that_carries_half_the_heat": 4.2}, "heat_carriers_along_the_worst_direction": {"median_speed_km_per_s": 0.67, "median_lifetime_ps": 11, "percent_of_heat_capacity_that_carries_half_the_heat": 1.5}, "frequency_below_which_heat_is_carried_cm-1": {"50%": 47, "90%": 93}, "percent_of_heat_by_frequency_cm-1": {"0 to 20": 15, "20 to 40": 26, "40 to 60": 30, "60 to 80": 17, "80 to 100": 2, "100 to 120": 2, "120 to 140": 2, "140 to 160": 4, "over 160": 1}, "percent_of_heat_by_branch": {"1": 14, "2": 11, "3": 13, "4": 10, "5": 9, "6": 10, "7 to 27": 32}, "modes_that_carry_the_most_heat": [{"branch": 3, "at": "q = (1/17, 0, 0)", "equivalent_wavevectors": 6, "frequency_cm-1": 18, "speed_km_per_s": 3.3, "lifetime_ps": 32, "percent_of_heat": 3.1}, {"branch": 2, "at": "q = (1/17, 0, 0)", "equivalent_wavevectors": 6, "frequency_cm-1": 10, "speed_km_per_s": 2.2, "lifetime_ps": 38, "percent_of_heat": 1.6}, {"branch": 1, "at": "q = (1/17, 0, 0)", "equivalent_wavevectors": 6, "frequency_cm-1": 9, "speed_km_per_s": 2.0, "lifetime_ps": 44, "percent_of_heat": 1.6}, {"branch": 1, "at": "q = (1/17, 0, 1/3)", "equivalent_wavevectors": 6, "frequency_cm-1": 9, "speed_km_per_s": 1.9, "lifetime_ps": 36, "percent_of_heat": 1.2}, {"branch": 5, "at": "q = (0, 1/17, 1/3)", "equivalent_wavevectors": 6, "frequency_cm-1": 28, "speed_km_per_s": 3.0, "lifetime_ps": 14, "percent_of_heat": 1.2}, {"branch": 6, "at": "q = (1/17, 1/17, 0)", "equivalent_wavevectors": 6, "frequency_cm-1": 32, "speed_km_per_s": 2.7, "lifetime_ps": 19, "percent_of_heat": 1.1}, {"branch": 6, "at": "q = (2/17, 0, 0)", "equivalent_wavevectors": 6, "frequency_cm-1": 37, "speed_km_per_s": 2.9, "lifetime_ps": 15, "percent_of_heat": 0.9}, {"branch": 5, "at": "q = (1/17, 0, 1/3)", "equivalent_wavevectors": 6, "frequency_cm-1": 24, "speed_km_per_s": 2.2, "lifetime_ps": 19, "percent_of_heat": 0.9}], "heat_capacity_weighted_anharmonic_linewidth_percent_of_frequency": 2.0, "cubic_forces_at_classical_thermal_displacements_percent_of_harmonic": 19, "four_phonon_percent_of_heat_carrying_phonons_scattering": 15, "tunnelling_percent_of_conductivity": 7}, "structure": {"cell": {"a": 4.31, "c": 17.788}, "sites": [["Sb", "2c", 0, 0, 0.3489], ["Sb", "2d", "1/3", "2/3", 0.11], ["Sb", "2d", "1/3", "2/3", 0.4344], ["Te", "1a", 0, 0, 0], ["Te", "2d", "1/3", "2/3", 0.7948]], "relaxed_in": "r²SCAN+rVV10", "starting_structure": "a calculated one from the Materials Project"}, "ground_state": {"method": "r²SCAN+rVV10", "program": "dft", "energy_above_hull_meV_per_atom": 5, "magnetic_order": "none"}, "notes_on_the_results": {"notes": ["The isotopes' scattering is by Tamura's formula, with each atom's density of modes from our own sum over 37,037 wavevectors, in place of phono3py's widths.", "In r²SCAN+rVV10 the crystal has no gap, or one of under 0.1 eV. Heat that electrons carry, which is most of a good metal's, is left out, and so is their scattering of phonons. In our test, InAs, InSb and black phosphorus, whose calculated gaps are under 0.1 eV, came within 13% of their measured conductivities. Cu, TiC and θ-TaN came within 15% of the lattice's part in published calculations that have that scattering, but W was 4 times as high. Al was about 2 to 3.5 times as high as published even without it.", "The conductivity along c may not be converged, since the mesh of phonons has no more wavevectors along c than the coarser one that checks it.", "The conductivity would be 21% higher without four-phonon scattering, and 6% lower in the relaxation-time approximation.", "Our own correction for the longest sound waves, which phono3py's mesh samples poorly, gives 5% of the conductivity.", "A separate calculation of its harmonic spectrum, by frozen waves, found no imaginary mode at its own wavevectors.", "The remaining notes are on the crystal's structure and ground state.", "The ground state's bands, in r²SCAN+rVV10, touch or overlap only slightly, and that functional can close a real gap."]}, "run_times": {"this_property": ["Drawing of randomly displaced supercells: 1 s on 4 vCPUs (AMD EPYC).", "r²SCAN+rVV10 single point, 64 runs: from 95 s (36 atoms, 24 k-points) to 8.3 min (45 atoms, 24 k-points) on 16 vCPUs (Intel Xeon), summing to 3.6 h.", "r²SCAN+rVV10 single point, 40 runs: from 3.6 min (27 atoms, 36 k-points) to 31 min (36 atoms, 24 k-points) on 4 vCPUs (Intel Xeon), summing to 8.8 h.", "phono3py and FourPhonon, phonon Boltzmann transport with three-phonon scattering and randomly sampled four-phonon processes, after a fit of force constants to given forces (9 atoms, 867 three-phonon q-points): 2.8 min on 16 vCPUs (Intel Xeon).", "Together these used 94 vCPU-hours."]}}